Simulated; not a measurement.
{"material": "amorphous Si₈₁Zr₁₉ oxide", "family": "silicate glasses and oxynitrides", "design": {"base": "Si", "second": "Zr", "second_percent": 19, "third": null, "third_percent": 0, "fourth": null, "fourth_percent": 0, "nitrogen": 0}, "nominal_atomic_percent": {"O": 66.67, "Si": 27.0, "Zr": 6.33}, "method": "One cell of this glass, which learned potentials quenched from the melt and DFT then relaxed. One cell's values scatter about the glass's. Springs kept the hot anions from pairing. So fast a quench leaves more disorder than a real glass has, and the composition may really crystallise or unmix. VASP then calculated the cells in r²SCAN+rVV10 at one k-point, without spin. A learned potential proposes how the ions follow a strain or a field, and directions in which it slides are pinned. That can leave one cell's modulus a fifth too high. The moduli are Voigt's averages, an upper bound. Neighbours are counted within 1.32 times the cation's usual distance to its three nearest anions, and their means are over the cations. The mean bond length averages each kind of bond's median. The formation energy is from the elements' crystals and molecules, with no correction. The electrons' responses are plain r²SCAN's. The spectrum is of independent electrons on a finer mesh, with the empty bands raised by HSE06's shift. Tauc's line is fitted where α is 30,000 to 200,000 per cm, and no gap is given where it ends well below the cells' lowest transitions. The index is at 633 nm, from ε∞ in a finite field, with that spectrum's dispersion.", "check_against_measurements": {"summary": "Against measurements on dense films and bulk glasses of oxides and oxynitrides, this method's mean error, and its root-mean-square error in a change, were: density 1% low and 5% (45 cases); Young's modulus 18% low and 21% (29 cases); index 1% high and 3% (34 cases); dielectric constant κ 3% low and 37% (76 cases); Tauc gap 13% low and 23% (31 cases, and 1 with no value). Over amorphous materials of all sorts, they were 1% high and 2% for 50 bond lengths, and 1% high and 13% for 53 coordination numbers. No formation energy or thermal conductivity was compared.", "properties": {"density": {"bar": "met", "least_change_taken_as_resolved": "12%"}, "Young's modulus": {"bar": "missed, with an error in a change of 21% (23% among films), against a bar of 11% and 64% for predicting no change", "least_change_taken_as_resolved": "26%"}, "refractive index": {"bar": "missed, with an error in a change of 4.1% among films, against a bar of 3.5% and 19% for predicting no change", "least_change_taken_as_resolved": "7%"}, "dielectric constant κ": {"bar": "missed, with an error in a change of 37% (45% among films), against a bar of 15% and 90% for predicting no change", "least_change_taken_as_resolved": "57%"}, "Tauc gap": {"bar": "missed, with an error in a change of 23%, against a bar of 9% and 39% for predicting no change", "least_change_taken_as_resolved": "26%"}, "mean bond length": {"bar": "missed, with an error in a change of 2.7% among films, against a bar of 2% and 22% for predicting no change", "least_change_taken_as_resolved": "4%"}, "mean coordination number": {"bar": "missed, with an error in a change of 13% (15% among films), against a bar of 10% and 69% for predicting no change", "least_change_taken_as_resolved": "17%"}}}, "atoms_in_the_cell": {"O": 68, "Si": 27, "Zr": 7}, "density_g_per_cm3": 2.676, "youngs_modulus_gpa": 53.034, "mean_coordination": 4.059, "mean_bond_length_angstrom": 1.695, "formation_energy_ev_per_atom": -3.095, "bulk_modulus_gpa": 36.554, "shear_modulus_gpa": 21.076, "failures": [], "structure_from_the_learned_potential": {"cubic_cell_side_angstrom": 11.545, "positions_angstrom": {"O": [[5.9, 0.607, 9.109], [7.53, 4.944, 9.259], [8.858, 6.558, 2.626], [9.295, 4.589, 0.664], [6.153, 2.668, 4.809], [5.812, 2.749, 2.177], [1.641, 3.73, 9.241], [1.507, 10.923, 9.622], [8.192, 1.632, 1.827], [11.192, 2.236, 8.35], [10.773, 5.901, 5.495], [3.575, 10.709, 2.694], [10.704, 4.21, 10.08], [4.168, 1.406, 3.702], [1.164, 11.074, 0.749], [5.839, 6.307, 3.622], [0.674, 4.278, 3.418], [10.383, 7.333, 7.81], [3.934, 2.406, 9.557], [1.669, 1.652, 10.819], [6.124, 8.444, 1.334], [1.594, 2.077, 2.286], [7.897, 11.002, 5.71], [11.267, 8.491, 2.402], [10.843, 0.421, 10.728], [7.517, 9.224, 3.734], [2.144, 5.438, 5.894], [6.399, 8.769, 5.955], [10.594, 2.368, 2.547], [11.309, 4.762, 7.621], [8.848, 1.601, 4.354], [6.455, 6.708, 7.612], [8.519, 3.935, 3.067], [10.139, 9.228, 5.559], [3.325, 6.65, 3.937], [1.416, 7.935, 5.096], [8.27, 11.481, 10.222], [1.419, 8.564, 11.128], [0.374, 2.506, 5.871], [0.971, 0.24, 7.169], [7.712, 1.893, 6.709], [6.505, 7.679, 10.482], [10.963, 6.428, 11.544], [3.6, 7.508, 6.488], [8.75, 5.435, 7.019], [4.127, 5.533, 1.695], [6.412, 1.318, 11.505], [7.743, 8.954, 8.107], [4.226, 4.134, 3.838], [7.062, 5.542, 1.265], [4.891, 5.199, 10.743], [3.447, 0.33, 8.106], [6.462, 4.231, 6.913], [6.039, 10.282, 10.958], [2.579, 6.308, 11.311], [2.973, 3.725, 0.049], [2.436, 9.619, 7.506], [2.875, 7.607, 9.074], [0.304, 3.998, 0.867], [6.038, 0.151, 2.274], [10.213, 10.389, 8.771], [5.487, 10.785, 4.62], [4.077, 8.544, 11.217], [5.002, 8.875, 8.165], [10.048, 0.688, 6.506], [5.074, 2.074, 7.147], [0.74, 10.853, 3.868], [9.883, 9.548, 11.241]], "Si": [[4.599, 1.36, 8.51], [0.062, 3.715, 8.857], [6.68, 0.116, 10.436], [8.488, 5.13, 1.967], [7.303, 5.336, 7.709], [10.274, 5.94, 7.026], [11.431, 1.42, 6.951], [4.825, 11.472, 3.325], [2.609, 6.894, 5.367], [2.565, 2.874, 10.287], [10.766, 4.84, 0.019], [0.436, 3.185, 2.266], [4.4, 5.66, 3.277], [5.673, 8.771, 11.365], [2.746, 7.791, 10.679], [6.389, 8.322, 7.512], [6.848, 9.973, 4.984], [8.622, 0.917, 5.793], [3.632, 5.182, 0.213], [6.615, 1.474, 1.542], [0.904, 0.236, 10.859], [9.048, 2.391, 2.966], [3.476, 8.413, 7.813], [5.058, 2.78, 3.632], [6.35, 2.719, 6.411], [2.064, 11.064, 8.112], [9.76, 10.84, 10.261]], "Zr": [[7.093, 7.551, 2.767], [9.594, 9.125, 7.435], [11.243, 8.322, 0.47], [1.831, 0.133, 2.505], [0.577, 4.433, 5.356], [0.045, 9.046, 4.26], [6.708, 5.772, 10.833]]}}, "structure_relaxed_by_dft": {"cubic_cell_side_angstrom": 11.553, "positions_angstrom": {"O": [[5.897, 0.598, 9.118], [7.52, 4.931, 9.263], [8.863, 6.563, 2.628], [9.296, 4.607, 0.661], [6.15, 2.657, 4.805], [5.81, 2.741, 2.175], [1.644, 3.736, 9.263], [1.499, 10.941, 9.621], [8.196, 1.617, 1.842], [11.216, 2.236, 8.359], [10.772, 5.906, 5.496], [3.564, 10.7, 2.699], [10.706, 4.22, 10.081], [4.159, 1.4, 3.706], [1.153, 11.066, 0.746], [5.843, 6.305, 3.635], [0.679, 4.286, 3.413], [10.399, 7.34, 7.824], [3.937, 2.403, 9.568], [1.679, 1.653, 10.841], [6.116, 8.435, 1.339], [1.605, 2.077, 2.27], [7.891, 11.03, 5.701], [11.296, 8.489, 2.407], [10.848, 0.438, 10.739], [7.509, 9.248, 3.723], [2.143, 5.436, 5.899], [6.432, 8.782, 5.969], [10.608, 2.373, 2.532], [11.325, 4.766, 7.626], [8.884, 1.607, 4.363], [6.47, 6.722, 7.616], [8.532, 3.932, 3.07], [10.131, 9.242, 5.569], [3.322, 6.653, 3.941], [1.407, 7.933, 5.112], [8.274, 11.491, 10.223], [1.427, 8.578, 11.116], [0.358, 2.503, 5.864], [0.975, 0.238, 7.161], [7.722, 1.915, 6.71], [6.526, 7.682, 10.486], [10.968, 6.444, 11.548], [3.606, 7.514, 6.487], [8.763, 5.438, 7.04], [4.129, 5.555, 1.697], [6.415, 1.304, 11.521], [7.757, 8.969, 8.132], [4.223, 4.132, 3.83], [7.053, 5.532, 1.282], [4.9, 5.235, 10.752], [3.446, 0.339, 8.103], [6.464, 4.251, 6.889], [6.046, 10.282, 10.969], [2.574, 6.311, 11.317], [2.991, 3.73, 0.058], [2.445, 9.626, 7.519], [2.883, 7.601, 9.071], [0.305, 4.01, 0.859], [6.033, 0.146, 2.291], [10.238, 10.407, 8.783], [5.472, 10.784, 4.637], [4.086, 8.539, 11.212], [5.009, 8.883, 8.17], [10.045, 0.689, 6.533], [5.085, 2.088, 7.16], [0.736, 10.857, 3.878], [9.89, 9.568, 11.257]], "Si": [[4.603, 1.362, 8.515], [0.067, 3.721, 8.864], [6.684, 0.11, 10.442], [8.488, 5.129, 1.973], [7.305, 5.34, 7.712], [10.286, 5.944, 7.036], [11.436, 1.417, 6.957], [4.814, 11.469, 3.337], [2.61, 6.895, 5.372], [2.573, 2.878, 10.304], [10.77, 4.85, 0.013], [0.445, 3.19, 2.255], [4.399, 5.664, 3.28], [5.681, 8.769, 11.37], [2.751, 7.789, 10.675], [6.403, 8.336, 7.528], [6.849, 9.989, 4.986], [8.629, 0.927, 5.801], [3.639, 5.195, 0.215], [6.618, 1.461, 1.551], [0.903, 0.241, 10.866], [9.065, 2.386, 2.967], [3.484, 8.415, 7.815], [5.053, 2.775, 3.628], [6.352, 2.73, 6.407], [2.067, 11.076, 8.113], [9.768, 10.86, 10.27]], "Zr": [[7.094, 7.555, 2.779], [9.609, 9.136, 7.457], [11.265, 8.34, 0.468], [1.826, 0.125, 2.505], [0.571, 4.435, 5.353], [0.038, 9.049, 4.27], [6.731, 5.774, 10.847]]}}, "run_times": ["melt and quench on the learned potential PET-MAD-S 1.6, 6 runs (99 to 102 atoms): 9,309 to 10,165 s each on 4 vCPUs (AMD EPYC).", "r²SCAN+rVV10 relaxation in VASP, 6 runs (99 to 102 atoms): 240 to 443 s each on 16 vCPUs (AMD EPYC, Intel Xeon).", "r²SCAN response to a field in VASP, 4 runs (99 to 102 atoms): 1,041 to 1,680 s each on 16 vCPUs (AMD EPYC, Intel Xeon).", "r²SCAN response to a field in VASP (again, by damped steps, as the Born charges had missed their sum rule), 4 runs (99 to 102 atoms): 1,041 to 1,301 s each on 16 vCPUs (Intel Xeon).", "r²SCAN+rVV10 force constants in VASP, 4 runs (99 to 102 atoms): 259 to 589 s each on 16 vCPUs (AMD EPYC, Intel Xeon).", "r²SCAN+rVV10 elastic constants in VASP, 6 runs (99 to 102 atoms): 603 to 950 s each on 16 vCPUs (Intel Xeon).", "HSE06 levels in VASP, 4 runs (99 to 102 atoms): 132 to 212 s each on 16 vCPUs (AMD EPYC, Intel Xeon).", "r²SCAN optical spectrum in VASP, 4 runs (99 to 102 atoms): 430 to 638 s each on 16 vCPUs (Intel Xeon)."]}